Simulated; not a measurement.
{"formula": "C2H6NI2", "space_group": "P-1", "property": "effective masses", "method": {"name": "r²SCAN+rVV10 without spin–orbit coupling or phonons, as the bare bands' conductivity masses, averaged over each edge's carriers at 300 K", "program": "The DFT code and BoltzTraP2 26.3.1", "known_error": "We have no test on crystals of molecules, whose masses depend strongly on the functional, and whose real carriers often hop as small polarons."}, "notes": ["A carrier's mass is the harmonic mean over directions.", "The distance to the next band is the least at one k-point, among the states within 0.1 eV of the edge.", "Spin–orbit coupling on its heavy atoms can change the masses markedly.", "Coordinates of k are in the reciprocal axes of the conventional cell.", "The remaining notes are on the crystal's structure and ground state.", "With spin–orbit coupling a gap in r²SCAN+rVV10 is usually too narrow, so it needn't be nearer the real one than the gap without."], "caution": "The crystal's structure or ground state is in some doubt; see the notes after the results.", "structure": {"cell": {"a": 6.517, "b": 7.391, "c": 8.082, "alpha": 63.67, "beta": 66.5, "gamma": 69.41}, "sites": [["C", "2i", 0.1076, 0.3259, 0.1357], ["C", "2i", 0.1141, 0.5344, 0.7967], ["H", "2i", 0.0044, 0.2574, 0.9573], ["H", "2i", 0.1147, 0.1686, 0.239], ["H", "2i", 0.1224, 0.5244, 0.6635], ["H", "2i", 0.256, 0.3782, 0.1155], ["H", "2i", 0.2638, 0.588, 0.7719], ["H", "2i", 0.2857, 0.2305, 0.9021], ["N", "2i", 0.1291, 0.3224, 0.9462], ["I", "2i", 0.2725, 0.755, 0.1958], ["I", "2i", 0.27, 0.0764, 0.5896]], "relaxed_in": "r²SCAN+rVV10", "starting_structure": "a measured one from the Crystallography Open Database"}, "values": {"electron_mass_mₑ": 2.1, "electron_masses_by_direction_mₑ": {"at 20° from the normal to the bc plane": 0.8, "at 4° from [111]": 8.8, "at 6° from [01−1]": 29}, "electron_density_of_states_mass_mₑ": 5.1, "effective_density_of_conduction_states_at_300_K_per_cm3": 2.9e+20, "conduction_bottom_at": "zone-boundary point k = (0.5, 0, 0.5)", "distance_to_the_next_conduction_band_eV": 2.75, "hole_mass_mₑ": 1.5, "hole_masses_by_direction_mₑ": {"at 14° from [10−1]": 0.83, "at 18° from the normal to the ac plane": 1.5, "at 9° from [111]": 6.4}, "hole_density_of_states_mass_mₑ": 1.9, "effective_density_of_valence_states_at_300_K_per_cm3": 6.5e+19, "valence_top_at": "zone-boundary point k = (0.5, 0.5, 0.5)", "distance_to_the_next_valence_band_eV": 0.3}, "ground_state": {"method": "r²SCAN+rVV10", "program": "dft", "energy_above_hull_meV_per_atom": 91, "magnetic_order": "none"}, "notes_on_the_results": {"notes": ["The remaining notes are on the crystal's structure and ground state.", "In our tests on crystals of molecules, so narrow a gap in r²SCAN+rVV10 was typically 25 to 40% narrower than HSE06's, which may itself be too narrow."]}, "run_times": {"this_property": ["r²SCAN+rVV10 single point with band energies, 5 runs (22 atoms, 36 k-points): from 11 s (bands at 106 k-points) to 34 s (bands at 320 k-points) on 16 vCPUs, summing to 81 s.", "BoltzTraP2, band interpolation and Boltzmann transport (22 atoms, 4 bands, 620 irreducible k-points): 10 s on 4 vCPUs (AMD EPYC).", "Together these used 22 vCPU-minutes."]}}